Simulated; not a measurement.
{"formula": "Mg2ZnSeS2", "space_group": "Cmc2_1", "property": "spin–orbit splittings at the band edges", "method": {"name": "r²SCAN with spin–orbit coupling", "program": "dft", "known_error": "In our tests on 11 semiconductors with no atom heavier than tellurium, r²SCAN's split-off energies were typically 5% under the measured ones (in Carrier and Wei, arXiv:cond-mat/0403409), while its gaps are usually too narrow, and its spin splittings have had only one test against measurement (Sakano et al., arXiv:1205.3005)."}, "notes": ["The bands, and so the gap, were made self-consistent with spin–orbit coupling, with no atom moved.", "The remaining notes are on the crystal's structure and ground state.", "The gap in r²SCAN is typically 20 to 30% too narrow, by our tests."], "structure": {"cell": {"a": 11.992, "b": 6.971, "c": 6.533}, "sites": [["Mg", "8b", 0.1706, 0.1626, 0], ["Zn", "4a", 0, 0.325, 0.4846], ["Se", "4a", 0, 0.3421, 0.8608], ["S", "8b", 0.163, 0.1692, 0.376]], "relaxed_in": "r²SCAN", "starting_structure": "a calculated one from the Alexandria database"}, "values": {"r²SCAN_gap_without_the_coupling_eV": 3.38, "r²SCAN_gap_with_the_coupling_eV": 3.32, "valence_top_at": "Γ", "conduction_bottom_at": "Γ", "valence_split_off_energy_eV": 0.2, "valence_spin_splitting_meV": 0, "valence_spin_splitting_coefficient_α_eV_Å": "under 0.05", "conduction_spin_splitting_meV": 0, "conduction_spin_splitting_coefficient_α_eV_Å": "under 0.05"}, "ground_state": {"method": "r²SCAN", "program": "dft", "energy_above_hull_meV_per_atom": 35, "magnetic_order": "none"}, "notes_on_the_results": {"notes": ["Without the coupling, the valence edge at Γ has three levels within 42 meV. With it, the second pair of levels there lies 32 meV lower than the first, and the third 221 meV lower. That fits one threefold level which the crystal field has split, with a split-off energy of 203 meV, though the levels' orbitals weren't examined.", "Without the coupling, the conduction edge isn't a threefold level that lies clear of the other bands, so it gets no split-off energy.", "Spins at the valence edge: the band's two branches lie within 1 meV of each other. Near Γ they have no splitting that is linear in k, or one with a coefficient under 0.05 eV Å.", "Spins at the conduction edge: the band's two branches lie within 1 meV of each other. Near Γ they have no splitting that is linear in k, or one with a coefficient under 0.05 eV Å."]}, "run_times": {"this_property": ["r²SCAN+SOC single point with band energies (12 atoms, 36 k-points, with a search for the band edges): 2.1 min on 16 vCPUs (AMD EPYC)."]}}